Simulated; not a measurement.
{"formula": "Ag2Ni2F7", "space_group": "Fd-3m", "property": "magnetic ordering temperature, exchange couplings and magnons", "method": {"name": "r²SCAN linear response, with a classical Monte Carlo", "program": "The DFT code and UppASD 6.0.2", "known_error": "For each of ten metals of 3d elements in our tests, it gave too high an ordering temperature, by a factor of up to two, and for SrFeO₃ by four."}, "notes": ["These values belong to the calculated collinear order, which may well not be the real one, and another order would have others.", "The spins are turned slightly, with all the electrons free to relax, and the energy is mapped on E = −Σ J e·e over pairs of unit vectors, so a positive J favours parallel spins.", "The response is on a k-mesh of 343 points, with 232 empty bands and a smearing of 0.1 eV.", "The response leaves out the U with which the crystal was relaxed.", "The model leaves out anisotropy, which can hold a collinear order against a small gain.", "The Curie–Weiss temperature is much rougher than an ordering temperature, and can have the wrong sign where couplings compete.", "A coupling's neighbours are the number of such pairs that an atom of its first site has, on average.", "An element's sites are numbered as they come in the structure.", "The remaining notes are on the crystal's structure and ground state.", "r²SCAN+U can choose the wrong magnetic order, or give one to a crystal that really has none."], "caution": "Some of these results are doubtful; see the notes after them.", "values": {"curie_temperature_K": null, "mean_field_temperature_K": null, "curie_weiss_temperature_K": 250, "model_keeps_the_order": false, "magnon_bandwidth_meV": null, "mean_spins_with_what_they_induce_μB": {"Ag": 1.42, "Ni": 3.07}, "chief_couplings": [{"pair": "Ag–Ni", "distance_Å": 3.64, "neighbours": 6, "spins": "parallel", "J_meV": 6.0}, {"pair": "Ag–Ni", "distance_Å": 5.15, "neighbours": 6, "spins": "opposed", "J_meV": 5.5}, {"pair": "Ag–Ni", "distance_Å": 6.31, "neighbours": 6, "spins": "parallel", "J_meV": 2.2}, {"pair": "Ag–Ni", "distance_Å": 6.31, "neighbours": 6, "spins": "parallel", "J_meV": 0.7}, {"pair": "Ni–Ni", "distance_Å": 3.64, "neighbours": 3, "spins": "parallel", "J_meV": -2.4}, {"pair": "Ni–Ni", "distance_Å": 3.64, "neighbours": 3, "spins": "opposed", "J_meV": 1.6}, {"pair": "Ni–Ni", "distance_Å": 6.31, "neighbours": 6, "spins": "opposed", "J_meV": 2.5}, {"pair": "Ni–Ni", "distance_Å": 6.31, "neighbours": 6, "spins": "parallel", "J_meV": 0.5}, {"pair": "Ni–Ni", "distance_Å": 7.29, "neighbours": 1.5, "spins": "parallel", "J_meV": 8.9}, {"pair": "Ni–Ni", "distance_Å": 7.29, "neighbours": 10.5, "spins": "parallel", "J_meV": 0.5}]}, "structure": {"origin_choice": 2, "cell": {"a": 10.307}, "sites": [["Ag", "16c", 0, 0, 0], ["Ni", "16d", 0.5, 0.5, 0.5], ["F", "8a", 0.125, 0.125, 0.125], ["F", "48f", 0.4222, 0.125, 0.125]], "relaxed_in": "r²SCAN+U (U = 2.4 eV on Ni)", "starting_structure": "a calculated one from the Alexandria database"}, "ground_state": {"method": "r²SCAN+U", "program": "dft", "energy_above_hull_meV_per_atom": 1, "magnetic_order": "ferrimagnetic", "kind_of_order_is_decided_in_this_method": false}, "notes_on_the_results": {"notes": ["An oxide or a halide without a gap is often a false metal, whose couplings can be far from the real crystal's.", "In this calculation it is a metal. The moments on Ag (0.24 μB), F1 (0.14 μB) and F2 (0.10 μB) count as induced, and not as spins. Divalent silver is like divalent copper, for which KCuF₃ came out over four times too warm, and it has hardly been tested here.", "All of one atom's couplings add up to: Ag +38.3, Ni −3.93 meV. In such a sum each counts as positive where it favours this order. The model fades them out between 7 and 14 Å, and each sum is of the faded ones, though the chief couplings are given whole. Couplings that aren't listed change these sums markedly. Pairs that the crystal's symmetry relates have different couplings in this order, which no Heisenberg model on a rigid lattice would give. The couplings are therefore averaged, and then add up to: Ag +38.3, Ni +23.8 meV. In the model, parallel spins lie 26 meV per spin below this order, with the structure held.", "Cooled in UppASD, the model ends in another collinear order, 26 meV per spin below this order. That gain is 66.2% of the cooled state's energy. In that state the Ag–Ni pairs at 5.15 Å that are opposed in this order have a mean cosine of +1.00, and the Ni–Ni pairs at 6.31 Å that are opposed in this order have a mean cosine of +1.00. That is for the averaged couplings. With those that were calculated, a small turn lowers this order's energy markedly, so a canted state or another order may lie lower.", "In a classical Monte Carlo (UppASD) the cooled state orders at 289 K, against 324 K in mean field. Since that state isn't the collinear order that was calculated, neither of its temperatures is given as a value. Couplings from small turns may not hold so far from the calculated order, so they suggest only that turning some spins would lower it. In a ferrimagnet the Curie–Weiss temperature describes only the susceptibility far above the transition, and says little about the transition itself.", "The remaining notes are on the crystal's structure and ground state.", "The magnetic order is undecided, since the lowest states are too close to rank with confidence.", "The ground state's Fermi level lies about 0.2 eV below a gap of about 2.7 eV, with 2 holes between them for every 22 atoms.", "The crystal comes out as a metal with its U, which suits insulators: a U favours moments, and an order of charges or orbitals that would open a gap can be missed."]}, "run_times": {"this_property": ["r²SCAN single point (22 atoms, 4×4×4 k-mesh, spin-polarised, light settings): 40 s on 4 vCPUs (AMD EPYC).", "r²SCAN single point with exchange couplings (22 atoms, 7×7×7 k-mesh, spin-polarised): 43 min on 16 vCPUs (AMD EPYC).", "UppASD, classical Heisenberg Monte Carlo temperature scan with the model's ground state (5 spins and 503 couplings per cell, supercells of some thousands of spins): 49 s on 16 vCPUs (AMD EPYC).", "Together these used 12 vCPU-hours."]}}